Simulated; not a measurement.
{"formula": "BaBi2B4O10", "space_group": "P2_1/c", "property": "band gap under pressure", "method": {"name": "r²SCAN, from cells of slightly less and more volume with the shape and atoms relaxed, at 0 K", "program": "dft", "known_error": "In our tests of r²SCAN on nine mostly stiff crystals without moments, the gap's dE/d ln V was on average 1.0 eV from the measured one and its dE/dP 7 meV per GPa, though a soft crystal's error per GPa can be many times that."}, "notes": ["The slopes leave out spin–orbit coupling, which can change them.", "The remaining notes are on the crystal's structure and ground state.", "With spin–orbit coupling a gap in r²SCAN is usually too narrow, so it needn't be nearer the real one than the gap without."], "caution": "Some of these results are doubtful; see the notes after them.", "values": {"gap_slope_with_pressure_meV_per_GPa": null, "gap_slope_with_log_volume_eV": null, "least_direct_gap_slope_with_log_volume_eV": 1.47, "hydrostatic_bulk_modulus_GPa": 76.1}, "structure": {"cell": {"a": 10.173, "b": 6.392, "c": 12.491, "beta": 102.99}, "sites": [["Ba", "4e", 0.1276, 0.0936, 0.3765], ["Bi", "4e", 0.273, 0.6493, 0.6283], ["Bi", "4e", 0.4834, 0.178, 0.6169], ["B", "4e", 0.0063, 0.1094, 0.1048], ["B", "4e", 0.1971, 0.1292, 0.659], ["B", "4e", 0.2166, 0.5842, 0.3276], ["B", "4e", 0.3879, 0.2049, 0.8297], ["O", "4e", 0.0556, 0.5818, 0.6374], ["O", "4e", 0.0889, 0.2353, 0.5766], ["O", "4e", 0.1264, 0.6641, 0.3996], ["O", "4e", 0.1323, 0.0083, 0.73], ["O", "4e", 0.2733, 0.5024, 0.0966], ["O", "4e", 0.2874, 0.7272, 0.7982], ["O", "4e", 0.2889, 0.2124, 0.2257], ["O", "4e", 0.313, 0.0653, 0.8885], ["O", "4e", 0.4385, 0.124, 0.4054], ["O", "4e", 0.4959, 0.0965, 0.7901]], "relaxed_in": "r²SCAN", "starting_structure": "a calculated one from the Materials Project"}, "ground_state": {"method": "r²SCAN", "program": "dft", "energy_above_hull_meV_per_atom": 0, "band_gap_eV": 3.92, "band_gap_with_spin_orbit_eV": 3.51, "magnetic_order": "none"}, "notes_on_the_results": {"notes": ["With 2% less and more volume (steps of 0.02 in ln V), and the shape and atoms relaxed, the pressure changes by +1.69 and −1.36 GPa, which is a bulk modulus of 76.1 GPa. Each 1% of volume changes a by 0.10%, b by 0.26% and c by 0.61%, and the angles too.", "The r²SCAN gap changes by −38 meV when squeezed and by +23 meV when stretched. Those make no single slope, as the top of the valence bands moves to another k-point when squeezed. The squeezed side alone gives a dE/d ln V of 1.89 eV and the stretched side 1.16, and neither counts as a result.", "The least direct gap changes by −28 meV when squeezed and by +30 meV when stretched, so its dE/d ln V is 1.47 eV and its dE/dP is −19.3 meV per GPa.", "The remaining notes are on the crystal's structure and ground state.", "The ground state's band edges weren't searched for again with spin–orbit coupling, so its gap with that may be too wide.", "Without spin–orbit coupling, a wide gap in r²SCAN of an oxide of Bi is typically within about 10% of the measured edge of absorption."]}, "run_times": {"this_property": ["r²SCAN relaxation in a fixed cell, 9 runs (68 atoms, 48 k-points): from 41 s (1 step) to 1.8 min (8 steps) on 16 vCPUs (AMD EPYC), summing to 11 min.", "r²SCAN single point with band energies, 3 runs (68 atoms, bands at 43 k-points): from 27 s (12 k-points) to 40 s (18 k-points) on 16 vCPUs (AMD EPYC), summing to 1.8 min.", "Together these used 3.5 vCPU-hours."]}}